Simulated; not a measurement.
{"formula": "SrCa2RhIn", "space_group": "P4/mmm", "property": "optical response and colour of a metal", "method": {"name": "r²SCAN", "program": "dft", "known_error": "In our tests on 21 metals, its reflectance near 633 nm missed the measured one by 4 percentage points in the median, but by 19 to 28 in copper, TiN and AuAl₂, and in an earlier test by 38 in VN."}, "notes": ["The spectrum is that of independent particles, without local fields or spin–orbit coupling. The free electrons' damping isn't calculated, but taken as 0.1 eV. The transitions between bands are smeared by 0.1 eV, and their lifetimes, which would smooth peaks and dips, are left out.", "A reflectance is a flat surface's at normal incidence, and the colour is that of its mirror reflection in daylight. They and ε are means over polarisations. The film is free-standing and has that mean ε, and the sunlight is AM1.5G. The sphere is far smaller than the wavelength, and a value for a range is a mean over photon energy.", "These are the figures of the magnetic order that is given, and can change much with that order. The plasma energy and colour can be far off if the moments are false.", "The lowest plasmon is taken as the first energy at which ε₁ rises through zero with an ε₂ under 2, or under 5 if that zero is sharp. The strongest peak of energy loss can lie far higher. Over 8 eV ε₁ often grazes zero, so the plasmon can be many eV wide, and another zero could have counted. Its energy hasn't been tested against measurement.", "The remaining notes are on the crystal's structure and ground state.", "r²SCAN can give a metal moments that are too large, or that the real one lacks, and can choose the wrong order."], "values": {"unscreened_plasma_energy_of_free_electrons_eV": 3.37, "least_unscreened_plasma_energy_over_polarisations_eV": 2.95, "polarisation_of_plasmon_and_onset": "along c", "lowest_plasmon_eV": 9.84, "interband_onset_eV": null, "reflectance_percent": {"450 nm": 35, "550 nm": 45, "633 nm": 44, "650 nm": 44}, "permittivity_at_633_nm": {"ε1": -0.22, "ε2": 11}, "interband_ε2": {"0.5 eV": 41, "0.75 eV": 20, "1 eV": 15, "1.25 eV": 13, "1.5 eV": 12, "2 eV": 10, "3 eV": 7.6, "5 eV": 4.0}, "plasmonic_quality_−ε1/ε2_at_633_nm": 0.02, "colour_CIELAB": {"L*": 72, "a*": -4, "b*": 8, "C*": 9}, "sunlight_absorbed_by_an_opaque_piece_percent": 51, "daylight_through_a_10_nm_film_percent": 42, "width_of_hyperbolic_range_eV": 0.0, "absorption_of_a_small_sphere_in_water_um2_per_um3": {"400 to 700 nm": 27, "700 to 1350 nm": 11}, "mean_interband_ε2_from_800_to_2500_nm": 18}, "structure": {"cell": {"a": 5.411, "c": 5.356}, "sites": [["Sr", "1a", 0, 0, 0], ["Ca", "2e", 0, 0.5, 0.5], ["Rh", "1d", 0.5, 0.5, 0.5], ["In", "1c", 0.5, 0.5, 0]], "relaxed_in": "r²SCAN", "starting_structure": "a calculated one from the Alexandria database"}, "ground_state": {"method": "r²SCAN", "program": "dft", "energy_above_hull_meV_per_atom": 91, "magnetic_order": "ferromagnetic"}, "notes_on_the_results": {"notes": ["The free electrons' plasma energy is 3.37 eV (2.9 across c and 4.1 along c). The plasmon is given for light polarised along c, where the crystal conducts best. That polarisation's ε₁ first rises through zero at 2.82 eV, but with an ε₂ of 5.3 that is too damped to count as a plasmon. The lowest zero that is sharp, or has little loss, is the plasmon at 9.84 eV.", "For light polarised along c, the ε₂ of the transitions between bands is already over 1 at 0.3 eV, the lowest energy that is looked at, so no onset is given. A clear window, in which it stays under 1 just above the plasmon, is looked for only where the plasmon lies under 5 eV.", "At 633 nm, by axis, ε is 0.67 + 10i across c and −2.0 + 12i along c. Depending on the polarisation, it reflects 41% across c and 49% along c, a contrast of 8 points.", "The absorption of a small sphere of it in water has no strong, clear peak between 0.5 and 5 eV, but rises to 96 μm² per μm³ by 5 eV. The sphere's plasmon needs ε₁ near −3.5 and a small ε₂.", "From 1.76 eV to 2.82 eV, ε₁ is negative for one polarisation and positive for another, and that is the widest of several such stretches. But to count as hyperbolic it has to be larger in size than ε₂ in both, and no such range is 0.05 eV wide. Within that stretch it comes nearest at 2.60 eV, where ε is 1.5 + 8.1i across c and −2.8 + 4.9i along c."]}, "run_times": {"this_property": ["r²SCAN single point with independent-particle optics (5 atoms, 588 k-points, 294-point k-mesh for the optics, 94 bands, k·p interpolation between the k-points, spin-polarised): 71 s on 4 vCPUs (AMD EPYC)."]}}